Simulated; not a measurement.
{"formula": "Ca3Hg2", "space_group": "P4/mbm", "property": "electric field gradients and quadrupole couplings", "method": {"name": "r²SCAN", "program": "dft", "known_error": "These runs use's own PAW data, which differ from the ground state's."}, "notes": ["The gradients are for atoms at rest. Vzz is the tensor's principal value of largest size. A coupling is the size of eQVzz/h, for the isotope's tabulated quadrupole moment Q (Stone, IAEA, INDC(NDS)-0833, 2021). A site's number counts its element's sites in the structure's order.", "Spin–orbit coupling is left out, which can move the gradients at and beside Hg. In our tests it moved some heavy elements' by next to nothing, and Bi's in Bi₂Se₃ by over half.", "We haven't compared a gradient at Hg with measurement, so the known error doesn't cover it."], "caution": "Some of these results are doubtful; see the notes after them.", "structure": {"cell": {"a": 8.444, "c": 4.23}, "sites": [["Ca", "2a", 0, 0, 0], ["Ca", "4h", 0.1577, 0.6577, 0.5], ["Hg", "4g", 0.3615, 0.8615, 0]], "relaxed_in": "r²SCAN", "starting_structure": "a calculated one from the Materials Project"}, "values": {"sites": {"Ca1": {"Vzz_1e21_V_per_m2": 2.03, "asymmetry": 0.0, "isotope": "43Ca", "quadrupole_coupling_size_MHz": 2.0, "highest_NQR_line_MHz": 0.429}, "Ca2": {"Vzz_1e21_V_per_m2": 1.13, "asymmetry": 0.72, "isotope": "43Ca", "quadrupole_coupling_size_MHz": 1.11, "highest_NQR_line_MHz": 0.225}, "Hg": {"Vzz_1e21_V_per_m2": -6.93, "asymmetry": 0.25, "Vzz_axis": "at right angles to c (towards a neighbouring Hg)", "isotope": "201Hg", "quadrupole_coupling_size_MHz": 64.8, "highest_NQR_line_MHz": 32.7}}}, "ground_state": {"method": "r²SCAN", "program": "dft", "energy_above_hull_meV_per_atom": 0, "magnetic_order": "none"}, "notes_on_the_results": {"notes": ["At Hg, a coarser mesh of k-points changes the gradient by 6%.", "At Ca1 and Ca2, a coarser mesh of k-points may change the gradient by up to a quarter, or by 0.04 × 10²¹ V/m² where it is small."]}, "run_times": {"this_property": ["r²SCAN single point with electric field gradients (10 atoms, 1,274 k-points): 80 s on 4 vCPUs (Intel Xeon).", "r²SCAN single point with electric field gradients on a coarser k-mesh as a check (10 atoms, 648 k-points): 1.7 min on 4 vCPUs (Intel Xeon).", "Together these used 12 vCPU-minutes."]}}